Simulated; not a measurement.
{"formula": "MgRh2Se4", "space_group": "Fd-3m", "property": "band gap", "method": {"name": "HSE06, without phonons or spin–orbit coupling, but for the values that name the coupling", "program": "dft"}, "notes": ["HSE06's band edges were sought on its k-mesh, at points where the ground state's bands lie at or near their edges, and where its own levels pointed to a narrower gap. So a place that symmetry doesn't fix is usually taken from those bands, and is only rough.", "Coordinates of k are in the reciprocal axes of the conventional cell."], "values": {"band_gap_eV": 1.58, "gap_type": "indirect", "valence_top_at": "near k = (0.5, 0.5, 0)", "conduction_bottom_at": "near k = (0.89, 0, 0)", "least_direct_gap_eV": 1.76, "least_direct_gap_at": "near k = (0.89, 0, 0)", "band_gap_with_spin_orbit_eV": 1.52}, "structure": {"origin_choice": 2, "cell": {"a": 10.62}, "sites": [["Mg", "8a", 0.125, 0.125, 0.125], ["Rh", "16d", 0.5, 0.5, 0.5], ["Se", "32e", 0.2653, 0.2653, 0.2653]], "relaxed_in": "r²SCAN", "starting_structure": "a calculated one from the Alexandria database"}, "ground_state": {"method": "r²SCAN", "program": "dft", "energy_above_hull_meV_per_atom": 32, "band_gap_eV": 0.9, "magnetic_order": "none"}, "notes_on_the_results": {"notes": ["The gap with spin–orbit coupling is HSE06's, less the 0.06 eV that the coupling takes from the gap in r²SCAN on this structure."], "on_the_method": {"known_error": "In our tests on 13 compounds of Ru, Rh or Os without moments, to which it gave under 2.3 eV, HSE06's gap was always wider than the measured one, by 0.35 eV on average."}}, "run_times": {"this_property": ["HSE06 single point with band energies (14 atoms, 4×4×4 k-mesh, bands at 2 k-points): 44 s on 16 vCPUs (AMD EPYC).", "r²SCAN+SOC single point with band energies (14 atoms, 3×3×3 k-mesh, with a search for the band edges over many further k-points): 12 s on 16 vCPUs (AMD EPYC).", "Together these used 15 vCPU-minutes.", "Of these, the runs added for a study of the band edges with spin–orbit coupling (methods run: r²SCAN+SOC) used 3.2 vCPU-minutes.", "A calculation may also rest on runs that weren't added for it."]}}